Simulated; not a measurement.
{"material": "amorphous Ti₀.₉B₀.₁O₁.₄₂N₀.₃₅ on GaN", "family": "amorphous insulators on GaN and silicon carbide", "design": {"channel": "GaN", "host": "Ti", "guest": "B", "share": 0.1, "nitrogen": 0.2}, "what": "one cell of amorphous Ti₀.₉B₀.₁O₁.₄₂N₀.₃₅", "formula": "Ti35B4N14O55", "method": "Quenched from the melt with the learned potential PET-MAD, which also gave the vibrations, and relaxed with its cell in r²SCAN (our DFT code). The gap with vibrations is from one snapshot, so its difference from the gap at rest is noisy. A gap is at Γ. It passes over one filled level for every 20 anions, and up to as many empty ones that are spread over fewer than ten atoms. The optical permittivity is from r²SCAN in VASP.", "check_against_measurements": {"summary": "Barriers for holes were compared with 18 photoemission values from three groups, mostly of simple oxides on GaN. A change of insulator within one group's values was 0.63 eV off, against 1.03 eV for predicting no change, but among the metal oxides alone it was hardly better than predicting no change. Barriers for electrons failed the same check (1.6 eV off, no better than no change), and oxynitrides, the interface's own dipole and the other properties are unchecked.", "properties": {"barrier for holes": {"bar": "missed, with an error in a change of 0.63 eV, where 0.5 was allowed and predicting no change gives 1.03", "least_change_taken_as_resolved": "0.65 eV"}}, "failed": {"barrier for electrons": "an error in a change of 1.63 eV, against a bar of 0.50 and 1.60 for predicting no change"}}, "known_limit": "Against 12 measured cases on GaN and SiC, ten of this method's conduction edges were within about 0.8 eV, as often high as low. MgO's was about 3 eV too low, and that of an oxide of Al and Ti 1.5 eV too high. So a change in the barrier for electrons between insulators was no better than predicting none.", "caveats": ["By our own rule, a cell is partly crystallised if its cations' strongest Bragg peak is over half a perfect crystal's. Glassy ones have 0.15 to 0.4 of it, and some lie between.", "The hybrid's gaps of these glasses can miss those of real films by about 2 eV either way. Silica's is 9.9 eV against a measured 8.9 (Afanas'ev and Stesmans, 2000), and MgO's barriers on GaN are 2.3 eV for holes and 0.1 for electrons, against a measured 1.2 and 2.8 (Supardan and colleagues, 2019)."], "quench_ps": 14.4, "partly_crystallised": false, "gap_ev": {"r2scan": 2.494, "hse06": 3.48, "dielectric_dependent_pbe0": 3.698, "dielectric_dependent_pbe0_with_vibrations": 3.367}, "cations": {"B": {"anions_around": 3.0, "median_bond_angstrom": 1.396}, "Ti": {"anions_around": 5.629, "median_bond_angstrom": 1.968}}, "largest_force_left_ev_angstrom": 0.033, "structure_from_learned_potential": {"lattice_angstrom": [[11.117, 0.0, 0.0], [0.0, 11.117, 0.0], [0.0, 0.0, 11.117]], "sites_fractional": [["Ti", 0.4922, 0.1869, 0.31], ["B", 0.785, 0.9293, 0.531], ["Ti", 0.5267, 0.9931, 0.4783], ["O", 0.2699, 0.7929, 0.2035], ["Ti", 0.9792, 0.9058, 0.9494], ["O", 0.6346, 0.0066, 0.0834], ["Ti", 0.8264, 0.6314, 0.9181], ["Ti", 0.3155, 0.5057, 0.0204], ["N", 0.4892, 0.9415, 0.3123], ["O", 0.0275, 0.3721, 0.3827], ["O", 0.3167, 0.4576, 0.8627], ["Ti", 0.9543, 0.5301, 0.7067], ["O", 0.7955, 0.3194, 0.3065], ["O", 0.4699, 0.0968, 0.6289], ["O", 0.0428, 0.9468, 0.7843], ["O", 0.6737, 0.41, 0.076], ["Ti", 0.3352, 0.1663, 0.5732], ["O", 0.389, 0.8771, 0.8697], ["B", 0.2518, 0.3232, 0.1266], ["Ti", 0.2595, 0.8866, 0.5803], ["B", 0.6424, 0.133, 0.0841], ["Ti", 0.6952, 0.0404, 0.8571], ["O", 0.0112, 0.0582, 0.0906], ["N", 0.1227, 0.4857, 0.6898], ["Ti", 0.6311, 0.6227, 0.1079], ["N", 0.6542, 0.8731, 0.8087], ["N", 0.3337, 0.5517, 0.6034], ["Ti", 0.8132, 0.4257, 0.1654], ["Ti", 0.1865, 0.0819, 0.044], ["O", 0.6639, 0.9155, 0.5225], ["O", 0.8397, 0.2407, 0.5087], ["O", 0.153, 0.9065, 0.9903], ["N", 0.4648, 0.3513, 0.3234], ["O", 0.3502, 0.1003, 0.4125], ["O", 0.3695, 0.3398, 0.0851], ["Ti", 0.8775, 0.3988, 0.4525], ["O", 0.787, 0.6359, 0.7408], ["Ti", 0.5269, 0.3859, 0.1628], ["O", 0.2736, 0.846, 0.4142], ["Ti", 0.7094, 0.7617, 0.6802], ["Ti", 0.9047, 0.1901, 0.9859], ["O", 0.0066, 0.1322, 0.6607], ["N", 0.6821, 0.7623, 0.1995], ["O", 0.1068, 0.6695, 0.4512], ["N", 0.5719, 0.2056, 0.1641], ["Ti", 0.7726, 0.1645, 0.378], ["Ti", 0.2754, 0.4205, 0.7072], ["O", 0.9195, 0.5328, 0.2696], ["O", 0.8891, 0.3864, 0.6474], ["O", 0.4702, 0.5399, 0.0865], ["O", 0.9291, 0.5166, 0.8702], ["Ti", 0.1352, 0.7928, 0.3347], ["O", 0.0166, 0.6885, 0.6603], ["O", 0.4973, 0.6847, 0.7531], ["O", 0.3678, 0.3305, 0.561], ["O", 0.6486, 0.6552, 0.9388], ["O", 0.8397, 0.0595, 0.2667], ["O", 0.2413, 0.4847, 0.3688], ["N", 0.3283, 0.9949, 0.1173], ["O", 0.1205, 0.6554, 0.218], ["O", 0.2562, 0.7559, 0.6719], ["Ti", 0.9798, 0.9586, 0.6331], ["O", 0.9222, 0.8415, 0.1243], ["O", 0.9101, 0.3182, 0.0874], ["Ti", 0.1458, 0.1241, 0.773], ["Ti", 0.5407, 0.7747, 0.8806], ["Ti", 0.3077, 0.8467, 0.0229], ["N", 0.8479, 0.838, 0.6021], ["O", 0.0874, 0.8989, 0.5338], ["O", 0.6179, 0.6872, 0.5637], ["O", 0.2844, 0.0982, 0.8922], ["O", 0.7231, 0.1721, 0.9971], ["O", 0.6357, 0.5246, 0.255], ["Ti", 0.4007, 0.0286, 0.7983], ["Ti", 0.3798, 0.4572, 0.441], ["Ti", 0.9384, 0.7106, 0.4964], ["Ti", 0.9651, 0.9671, 0.2244], ["O", 0.9178, 0.5531, 0.5234], ["N", 0.1825, 0.4318, 0.133], ["O", 0.8878, 0.2612, 0.8442], ["O", 0.963, 0.8084, 0.3403], ["N", 0.2569, 0.6685, 0.0302], ["N", 0.612, 0.1329, 0.419], ["O", 0.534, 0.0898, 0.8622], ["O", 0.488, 0.7909, 0.0554], ["O", 0.4752, 0.5975, 0.4324], ["Ti", 0.1698, 0.6252, 0.6056], ["Ti", 0.8685, 0.2241, 0.6848], ["B", 0.2152, 0.6932, 0.1467], ["Ti", 0.4468, 0.6868, 0.5947], ["N", 0.8106, 0.5999, 0.0904], ["O", 0.853, 0.022, 0.4963], ["O", 0.1254, 0.9612, 0.2817], ["O", 0.7117, 0.4621, 0.4771], ["N", 0.2595, 0.0311, 0.6678], ["O", 0.8589, 0.0143, 0.9214], ["Ti", 0.8481, 0.7069, 0.2244], ["Ti", 0.0993, 0.4793, 0.2764], ["O", 0.2098, 0.2088, 0.1457], ["O", 0.2227, 0.2507, 0.7017], ["Ti", 0.57, 0.8832, 0.1699], ["O", 0.9167, 0.767, 0.9056], ["Ti", 0.6519, 0.5887, 0.4138], ["Ti", 0.3208, 0.9617, 0.2816], ["O", 0.7904, 0.6902, 0.3948], ["O", 0.7459, 0.113, 0.7222], ["O", 0.4336, 0.8617, 0.5693], ["O", 0.0799, 0.1654, 0.9202]]}, "structure_after_r2scan": {"lattice_angstrom": [[11.037, 0.035, 0.182], [0.035, 11.259, -0.296], [0.182, -0.296, 11.076]], "sites_fractional": [["Ti", 0.4764, 0.1922, 0.3142], ["B", 0.7929, 0.9298, 0.5393], ["Ti", 0.5346, 0.9952, 0.4774], ["O", 0.2706, 0.8102, 0.1981], ["Ti", 0.9777, 0.9102, 0.9554], ["O", 0.6386, 0.012, 0.0792], ["Ti", 0.8306, 0.6332, 0.9138], ["Ti", 0.3192, 0.5136, 0.0301], ["N", 0.486, 0.9502, 0.3113], ["O", 0.0219, 0.3869, 0.3783], ["O", 0.3093, 0.449, 0.8747], ["Ti", 0.959, 0.5146, 0.6951], ["O", 0.8, 0.3363, 0.291], ["O", 0.466, 0.0937, 0.6272], ["O", 0.0434, 0.941, 0.7905], ["O", 0.6783, 0.414, 0.0779], ["Ti", 0.3291, 0.1608, 0.5771], ["O", 0.3898, 0.8747, 0.867], ["B", 0.2623, 0.3346, 0.1354], ["Ti", 0.2681, 0.8754, 0.5752], ["B", 0.6498, 0.1355, 0.0878], ["Ti", 0.6914, 0.0411, 0.8595], ["O", 0.0182, 0.0525, 0.1102], ["N", 0.128, 0.4689, 0.6735], ["Ti", 0.6345, 0.6236, 0.1079], ["N", 0.6616, 0.8717, 0.8183], ["N", 0.3522, 0.5372, 0.6274], ["Ti", 0.8284, 0.4326, 0.1525], ["Ti", 0.18, 0.0919, 0.0504], ["O", 0.6796, 0.9294, 0.4967], ["O", 0.8122, 0.2299, 0.4846], ["O", 0.1519, 0.906, 0.9876], ["N", 0.4586, 0.3581, 0.3254], ["O", 0.3314, 0.1082, 0.4088], ["O", 0.3824, 0.3365, 0.0916], ["Ti", 0.8673, 0.3902, 0.4557], ["O", 0.7878, 0.6277, 0.7397], ["Ti", 0.5321, 0.3931, 0.1672], ["O", 0.2785, 0.8465, 0.4094], ["Ti", 0.7071, 0.7498, 0.6878], ["Ti", 0.8974, 0.1997, 0.9563], ["O", 0.0159, 0.1194, 0.6593], ["N", 0.6836, 0.7658, 0.2004], ["O", 0.0904, 0.6544, 0.4304], ["N", 0.5974, 0.2074, 0.1883], ["Ti", 0.7359, 0.1886, 0.338], ["Ti", 0.2796, 0.4126, 0.7163], ["O", 0.9371, 0.5427, 0.2459], ["O", 0.904, 0.3601, 0.626], ["O", 0.475, 0.5406, 0.0887], ["O", 0.9342, 0.5161, 0.8595], ["Ti", 0.1282, 0.8021, 0.3439], ["O", 0.026, 0.6662, 0.6485], ["O", 0.5194, 0.6886, 0.7521], ["O", 0.3669, 0.3205, 0.5648], ["O", 0.6505, 0.6591, 0.9421], ["O", 0.8223, 0.0594, 0.2809], ["O", 0.2334, 0.4975, 0.4221], ["N", 0.3165, 0.0097, 0.1239], ["O", 0.1244, 0.6726, 0.2167], ["O", 0.2673, 0.7321, 0.6391], ["Ti", 0.9857, 0.9421, 0.6393], ["O", 0.9214, 0.8472, 0.1299], ["O", 0.9184, 0.328, 0.0636], ["Ti", 0.1446, 0.1178, 0.7744], ["Ti", 0.5446, 0.7805, 0.8885], ["Ti", 0.303, 0.8554, 0.0224], ["N", 0.8436, 0.8303, 0.6022], ["O", 0.0895, 0.8684, 0.533], ["O", 0.6224, 0.6999, 0.5561], ["O", 0.2783, 0.0922, 0.8932], ["O", 0.7155, 0.1786, 0.9918], ["O", 0.6238, 0.5333, 0.2572], ["Ti", 0.3982, 0.0218, 0.7946], ["Ti", 0.3837, 0.4514, 0.4589], ["Ti", 0.9331, 0.6997, 0.4965], ["Ti", 0.9598, 0.9708, 0.2376], ["O", 0.8992, 0.5451, 0.5275], ["N", 0.2056, 0.4493, 0.1583], ["O", 0.8782, 0.2534, 0.8161], ["O", 0.9537, 0.8152, 0.3464], ["N", 0.2661, 0.6749, 0.029], ["N", 0.5881, 0.1483, 0.4227], ["O", 0.5282, 0.0854, 0.8608], ["O", 0.4873, 0.8074, 0.0598], ["O", 0.4711, 0.5972, 0.4441], ["Ti", 0.1785, 0.5932, 0.5783], ["Ti", 0.8642, 0.1937, 0.6477], ["B", 0.2196, 0.7072, 0.1456], ["Ti", 0.4458, 0.6815, 0.6025], ["N", 0.8119, 0.6013, 0.0861], ["O", 0.8707, 0.0227, 0.5363], ["O", 0.1178, 0.9652, 0.3022], ["O", 0.6994, 0.4565, 0.4758], ["N", 0.2544, 0.0219, 0.6654], ["O", 0.8596, 0.0203, 0.9269], ["Ti", 0.8504, 0.7131, 0.2219], ["Ti", 0.0972, 0.5022, 0.294], ["O", 0.2032, 0.2283, 0.1394], ["O", 0.2264, 0.2427, 0.7123], ["Ti", 0.5775, 0.8911, 0.1717], ["O", 0.9153, 0.7699, 0.9081], ["Ti", 0.6497, 0.5861, 0.4162], ["Ti", 0.3128, 0.9697, 0.2842], ["O", 0.7948, 0.6755, 0.3868], ["O", 0.7404, 0.1018, 0.7206], ["O", 0.4398, 0.865, 0.5729], ["O", 0.0677, 0.1572, 0.9247]]}, "run_times": ["r²SCAN and HSE06 on the channel's crystal in our DFT code (4 atoms): 11 s on 16 vCPUs (Intel Xeon).", "melt, quench and vibrations of the glass with PET-MAD, 6 runs (108 atoms): 2,023 to 2,277 s each on 4 vCPUs (AMD EPYC).", "r²SCAN relaxation of the glass in our DFT code, 6 runs (108 atoms): 264 to 528 s each on 16 vCPUs (Intel Xeon).", "levels of the glass in our DFT code, once with HSE06 and twice with dielectric-dependent PBE0, 6 runs (108 atoms): 403 to 720 s each on 16 vCPUs (Intel Xeon).", "melt and quench of the insulator on the channel with PET-MAD, 10 runs (290 atoms): 807 to 1,918 s each on 16 vCPUs (AMD EPYC, Intel Xeon).", "r²SCAN relaxation of the stack in our DFT code, 10 runs (380 atoms): 521 to 1,030 s each on 16 vCPUs (Intel Xeon)."]}